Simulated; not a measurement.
{"formula": "C6H18I4N2Pb", "space_group": "P2_1/c", "property": "refractive index and optical absorption", "method": {"name": "r²SCAN+rVV10 by independent particles, moved to HSE06's gap, without excitons, local fields, phonons or spin–orbit coupling", "program": "dft", "known_error": "In our tests on 54 crystals with direct gaps over 1.2 eV, it missed the refractive index measured below the gap by 3% on average, while Abbe numbers were about a quarter too high, and absorption near the edge was often only half the measured."}, "notes": ["Local fields would lower the index and the absorption most for light polarised perpendicular to its layers. In our tests on four layered semiconductors, that index less the one within the layers was 0.2 to 0.6 too high, so a large birefringence may be half the real one, and a small one many times too small or of the wrong sign. If p, d or f levels of Pb and I form a band edge, spin–orbit coupling mixes them, which can shrink the spread between polarisations.", "The onsets share the error of HSE06's gap. In our tests on ten halides of Tl or Pb, HSE06 without spin–orbit coupling missed the measured gap by 0.3 eV on average, either way.", "If this is a halide perovskite, its gap with the coupling is far too narrow: in our tests by 0.5 eV with germanium, and in static cubic cells by 1.1 to 2.1 with tin and 1.5 with lead.", "Coordinates of k are in the reciprocal axes of the conventional cell.", "The remaining notes are on the crystal's structure and ground state.", "Without spin–orbit coupling, the gap in r²SCAN+rVV10 of a halide of Tl or Pb is typically about 10% too narrow.", "With spin–orbit coupling a gap in r²SCAN+rVV10 is usually too narrow, so it needn't be nearer the real one than the gap without."], "caution": "Some of these results are doubtful; see the notes after them.", "values": {"refractive_index_at_long_wavelengths": 1.99, "electronic_permittivity": 3.98, "refractive_index_at_589_nm": 2.11, "refractive_index_at_589_nm_by_polarisation": {"perpendicular to the bc plane": 2.06, "along b": 2.13, "along c": 2.15}, "birefringence_at_long_wavelengths": 0.051, "birefringence_at_589_nm": 0.094, "abbe_number": 9.4, "onset_of_direct_absorption_at_1_per_μm_eV": 2.81, "onset_above_band_gap_eV": 0.01, "onset_of_direct_absorption_at_10_per_μm_eV": 3.43, "direct_absorption_at_589_nm_per_μm": 0, "efficiency_of_an_ideal_solar_cell_0.5_μm_thick_by_direct_absorption_percent": 6.6}, "structure": {"cell": {"a": 11.605, "b": 8.349, "c": 9.054, "beta": 107.35}, "sites": [["N", "4e", 0.2447, 0.0051, 0.6767], ["H", "4e", 0.1764, 0.538, 0.0843], ["H", "4e", 0.211, 0.0245, 0.7683], ["H", "4e", 0.2693, 0.1164, 0.6457], ["H", "4e", 0.3105, 0.7223, 0.251], ["H", "4e", 0.3426, 0.6909, 0.9965], ["H", "4e", 0.4115, 0.5625, 0.3281], ["H", "4e", 0.3853, 0.0959, 0.4821], ["H", "4e", 0.4798, 0.7214, 0.1413], ["H", "4e", 0.4918, 0.5846, 0.8478], ["Pb", "2a", 0, 0, 0], ["C", "4e", 0.3479, 0.6105, 0.223], ["C", "4e", 0.4069, 0.6346, 0.0966], ["C", "4e", 0.4582, 0.0178, 0.5486], ["I", "4e", 0.0529, 0.6836, 0.8276], ["I", "4e", 0.2805, 0.0825, 0.0798]], "relaxed_in": "r²SCAN+rVV10", "starting_structure": "a measured one from the Crystallography Open Database"}, "ground_state": {"method": "r²SCAN+rVV10", "program": "dft", "energy_above_hull_meV_per_atom": 42, "magnetic_order": "none"}, "notes_on_the_results": {"notes": ["Every transition is moved up by 0.31 eV, which makes the least direct gap 2.81 eV, as in HSE06. That is also its band gap, to within 0.02 eV.", "The transition across r²SCAN+rVV10's least direct gap, at the zone-boundary point k = (0.5, 0, 0), is allowed: its Kane energy 2|p|²/m is 2.02 eV, as a mean over polarisations.", "Some polarisation reaches 1 per μm at 2.81 eV, and at 3.45 eV all of them do, a spread of 0.64 eV. The first polarisation lies along b and the last perpendicular to the bc plane, 90° apart.", "Up to 10 eV, the mean ε₂, smoothed by 0.1 eV, has peaks of 4.6 at 5.0 eV and 4.0 at 7.4 eV.", "Sunlight (AM1.5G) offers 3.1 mA/cm² above the band gap of 2.80 eV, of which a film 500 nm thick on a mirror, with no reflection at its front, absorbs 2.9. With only the radiative loss of a perfect absorber with that gap, a film's efficiency would be 6.6%.", "Spin–orbit coupling, which is left out, narrows the least direct gap by 0.79 eV, and may move the onsets by as much. The absorption at 589 nm could then be much stronger. The Abbe number would be lower, with the edge so near to blue light. A solar cell's efficiency could be far from this one.", "The remaining notes are on the crystal's structure and ground state.", "The ground state's band edges weren't searched for again with spin–orbit coupling, so its gap with that may be too wide."]}, "run_times": {"this_property": ["HSE06 single point with band energies (62 atoms, 12 k-points, bands at 6 k-points): 46 s on 32 vCPUs (AMD EPYC).", "r²SCAN+rVV10 single point with independent-particle optics (62 atoms, 24 k-points, 314 bands, k·p interpolation between the k-points): 1.9 min on 16 vCPUs (AMD EPYC).", "r²SCAN+rVV10 single point with independent-particle optics (62 atoms, 24 k-points, 1 k-point for the optics, 95 empty bands): 36 s on 16 vCPUs (AMD EPYC).", "Together these used 64 vCPU-minutes."]}}